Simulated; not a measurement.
{"formula": "Y3SnS2", "space_group": "P-3m1", "property": "optical response and colour of a metal", "method": {"name": "r²SCAN", "program": "dft", "known_error": "In our tests on 21 metals, its reflectance near 633 nm missed the measured one by 4 percentage points in the median, but by 19 to 28 in copper, TiN and AuAl₂, and in an earlier test by 38 in VN."}, "notes": ["The spectrum is that of independent particles, without local fields or spin–orbit coupling. The free electrons' damping isn't calculated, but taken as 0.1 eV. The transitions between bands are smeared by 0.1 eV, and their lifetimes, which would smooth peaks and dips, are left out.", "A reflectance is a flat surface's at normal incidence, and the colour is that of its mirror reflection in daylight. They and ε are means over polarisations. The film is free-standing and has that mean ε, and the sunlight is AM1.5G. The sphere is far smaller than the wavelength, and a value for a range is a mean over photon energy.", "The lowest plasmon is taken as the first energy at which ε₁ rises through zero with an ε₂ under 2, or under 5 if that zero is sharp. The strongest peak of energy loss can lie far higher. Over 8 eV ε₁ often grazes zero, so the plasmon can be many eV wide, and another zero could have counted. Its energy hasn't been tested against measurement."], "caution": "The crystal's structure or ground state is in some doubt; see the notes after the results.", "structure": {"cell": {"a": 3.99, "c": 10.368}, "sites": [["Y", "1a", 0, 0, 0], ["Y", "2d", "1/3", "2/3", 0.3042], ["Sn", "1b", 0, 0, 0.5], ["S", "2d", "1/3", "2/3", 0.8477]], "relaxed_in": "r²SCAN", "starting_structure": "a guess, made by putting other elements into another crystal's structure, and relaxing or resizing it with learned potentials"}, "values": {"unscreened_plasma_energy_of_free_electrons_eV": 3.85, "least_unscreened_plasma_energy_over_polarisations_eV": 2.04, "polarisation_of_plasmon_and_onset": "across c", "lowest_plasmon_eV": 16.26, "interband_onset_eV": null, "reflectance_percent": {"450 nm": 33, "550 nm": 40, "633 nm": 46, "650 nm": 49}, "permittivity_at_633_nm": {"ε1": -2.3, "ε2": 7.0}, "interband_ε2": {"0.5 eV": 54, "0.75 eV": 35, "1 eV": 30, "1.25 eV": 17, "1.5 eV": 12, "2 eV": 7.0, "3 eV": 5.7, "5 eV": 5.6}, "plasmonic_quality_−ε1/ε2_at_633_nm": 0.32, "colour_CIELAB": {"L*": 70, "a*": 3, "b*": 9, "C*": 9}, "sunlight_absorbed_by_an_opaque_piece_percent": 43, "daylight_through_a_10_nm_film_percent": 50, "width_of_hyperbolic_range_eV": 0.0, "absorption_of_a_small_sphere_in_water_um2_per_um3": {"400 to 700 nm": 32, "700 to 1350 nm": 8.2}, "mean_interband_ε2_from_800_to_2500_nm": 28}, "ground_state": {"method": "r²SCAN", "program": "dft", "energy_above_hull_meV_per_atom": 86, "magnetic_order": "none"}, "notes_on_the_results": {"notes": ["The free electrons' plasma energy is 3.85 eV (4.5 across c and 2.0 along c). The plasmon is given for light polarised across c, where the crystal conducts best. That polarisation's ε₁ first rises through zero at 2.66 eV, but with an ε₂ of 5.5 that is too damped to count as a plasmon. The lowest zero that is sharp, or has little loss, is the plasmon at 16.26 eV.", "Up to 8 eV, the mean ε₂ of the transitions between bands has a local peak of 6.2 at 6.0 eV. For light polarised across c, the ε₂ of the transitions between bands is already over 1 at 0.3 eV, the lowest energy that is looked at, so no onset is given. A clear window, in which it stays under 1 just above the plasmon, is looked for only where the plasmon lies under 5 eV.", "At 633 nm, depending on the polarisation, it reflects 48% across c and 42% along c, a contrast of 6 points.", "Between 0.5 and 5 eV, a small sphere of it in water absorbs with its most prominent peak at 4.08 eV, where its cross-section for each volume is 43 μm² per μm³ and ε is 1.3 + 5.7i for the polarisation that absorbs most. The sphere's plasmon needs ε₁ near −3.5 and a small ε₂.", "From 0.3 eV, the lowest energy that is looked at, to 1.05 eV, ε₁ is negative for one polarisation and positive for another, and that is the widest of several such stretches. But to count as hyperbolic it has to be larger in size than ε₂ in both, and no such range is 0.05 eV wide. Within that stretch it comes nearest at 0.64 eV, where ε is −60 + 57i across c and 27 + 35i along c.", "The remaining notes are on the crystal's structure and ground state.", "Another structure of this formula, one built by analogy with a form of Y₃SiS₂, in space group Immm, lies 30 meV per atom below the crystal."]}, "run_times": {"this_property": ["r²SCAN single point with independent-particle optics (6 atoms, 605 k-points, 87 bands, k·p interpolation between the k-points): 81 s on 4 vCPUs (Intel Xeon)."]}}